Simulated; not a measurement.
{"formula": "Pu2Ti2O7", "space_group": "C2/m", "property": "altermagnetism and spin splitting", "method": {"name": "r²SCAN+U (U = 1 eV on Pu and 1.4 eV on Ti)", "program": "dft", "known_error": "Its classing of a given order agreed with a second analysis for all 137 antiferromagnets in our tests, so it is as sure as the calculated order and structure."}, "notes": ["These values belong to the calculated collinear order, which may well not be the real one, and another order would have others.", "In the calculated order, spins are opposed in all of the Pu–Pu pairs at 3.72 Å and in none at 5.21 Å. The real crystal's pattern can be another.", "The values leave out spin–orbit coupling.", "The remaining notes are on the crystal's structure and ground state.", "The moments on plutonium are the spins alone, without the orbital moment, which opposes the spin and is usually as large or larger. The real moments on plutonium, and their order, may be quite different, or they may vanish. With five 5f electrons plutonium's real moment is about 1 μB at most, and with six it is zero, so a larger spin here doesn't mean a larger real moment.", "With spin–orbit coupling a gap in r²SCAN+U is usually too narrow, so it needn't be nearer the real one than the gap without.", "r²SCAN+U can choose the wrong magnetic order, or give one to a crystal that really has none."], "structure": {"cell": {"a": 7.089, "b": 9.72, "c": 5.211, "beta": 102.03}, "sites": [["Pu", "4g", 0, 0.3088, 0], ["Ti", "4i", 0.2354, 0, 0.4058], ["O", "2c", 0, 0, 0.5], ["O", "4i", 0.4116, 0, 0.7201], ["O", "8j", 0.2381, 0.1567, 0.2129]], "relaxed_in": "r²SCAN+U (U = 1 eV on Pu and 1.4 eV on Ti)", "starting_structure": "a calculated one from the Open Quantum Materials Database"}, "values": {"is_altermagnet": false, "largest_spin_moment_within_a_sphere_μB": 4.38}, "ground_state": {"method": "r²SCAN+U", "program": "dft", "energy_above_hull_meV_per_atom": 99, "magnetic_order": "antiferromagnetic"}, "notes_on_the_results": {"notes": ["It isn't an altermagnet, since an inversion takes one spin's atoms to the other's, which makes the two spins' bands the same at every k-point. None of the orders that were searched is one.", "The remaining notes are on the crystal's structure and ground state.", "The crystal lies 99 meV per atom above another structure of this formula, one built by analogy in space group Fd-3m."]}}